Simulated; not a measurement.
{"formula": "Er", "space_group": "P6_3/mmc", "property": "relaxed structure and ground state", "method": {"name": "optB86b-vdW", "program": "VASP 6.6.1", "in_general": "The crystal is relaxed with density functional theory in VASP, a plane-wave PAW code, using optB86b-vdW, a nonlocal van der Waals functional, with spin. DFT starts from a learned potential's guess (PET-MAD or PET-OMat) where that lies near the starting structure, and from the starting structure too where the guess goes far. A few collinear magnetic orders are tried wherever a moment survives, and the relaxation keeps the starting symmetry unless such an order lowers it. All this is at 0 K, for perfectly ordered crystals, without zero-point energy, spin–orbit coupling or a Hubbard U. VASP gives the energies, forces and stresses, and our own optimiser moves the atoms and the cell, with the stress corrected for the finite cutoff.", "caveats": ["Holding 4f in the core can leave false steps in formation energy against La and Lu, which keep it in the valence. We haven't measured them in optB86b-vdW. A frozen 4f shell overstates the lanthanides' contraction. In our r²SCAN tests against measured cells, insulators' volumes were typically 2% too large with Pr or Nd and 1 to 2% too small with Dy to Tm, against 0.5% too large with Y, La or Lu.", "Our PAW files hold the 4f electrons of Er in the core, as those of a trivalent ion, so its 4f moments and levels are left out unless a method treats that shell by name."]}, "notes": ["Er is calculated as trivalent, with its 4f electrons held in the core, so their moment and levels are left out.", "Holding 4f in the core can leave false steps in formation energy against La and Lu, which keep it in the valence. We haven't measured them in optB86b-vdW. A frozen 4f shell overstates the lanthanides' contraction. In our r²SCAN tests against measured cells, insulators' volumes were typically 2% too large with Pr or Nd and 1 to 2% too small with Dy to Tm, against 0.5% too large with Y, La or Lu."], "values": {"volume_Å3_per_atom": 29.64, "density_g_per_cm3": 9.37, "formation_energy_eV_per_atom": 0.0, "band_gap_eV": 0.0, "magnetic_order_without_4f_moments": "none"}, "structure": {"cell": {"a": 3.534, "c": 5.481}, "sites": [["Er", "2c", "1/3", "2/3", 0.25]], "relaxed_in": "optB86b-vdW", "starting_structure": "a measured one from the Crystallography Open Database", "before_relaxation": {"space_group": "P6_3/mmc", "cell": {"a": 3.559, "c": 5.587}, "sites": [["Er", "2c", "1/3", "2/3", 0.25]]}}, "measured": ["Measured at an unlisted temperature: a = 3.559 Å and c = 5.587 Å (Spedding et al., Acta Crystallographica, 1956; COD 9010995). The relaxed volume is 3.3% smaller."], "notes_on_the_results": {"notes": ["Relaxed Er: space group P6_3/mmc, 2 atoms in the primitive cell, 29.64 Å³ per atom, 9.37 g/cm³", "Neighbours: Er has 12 Er (6 at 3.42 and 6 at 3.53 Å) [anticuboctahedron].", "Formation energy: 0.000 eV per atom, from hcp Er (space group P6_3/mmc).", "Magnetism: no moments. No lower state came from starting with parallel or opposed spins. Er's 4f moment is left out, since its 4f electrons are held in the core.", "Band gap (optB86b-vdW): none, so it is a metal. The density of states at the Fermi level, averaged over about 0.1 eV, is 1.68 per eV per atom."]}, "run_times": {"this_calculation": ["VASP, optB86b-vdW single point, 7 runs (light settings): from 11 s (2 atoms, 100 k-points, spin-polarised) to 57 s (4 atoms, 504 k-points, spin-polarised) on 16 vCPUs, summing to 3.2 min.", "The learned potential PET-OMat, finite-difference Hessian to precondition DFT's relaxation, 2 runs (2 atoms): 8 s each on 4 vCPUs (Intel Xeon).", "VASP, optB86b-vdW relaxation, 2 runs (2 atoms, 3 steps): 37 s (847 k-points) and 61 s (2,250 k-points) on 16 vCPUs (Intel Xeon).", "VASP, optB86b-vdW single point with band energies (2 atoms, 847 k-points, bands at 174 k-points): 29 s on 16 vCPUs (AMD EPYC).", "Together these used 86 vCPU-minutes."]}}